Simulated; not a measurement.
{"formula": "Ag9ZnAl2", "space_group": "P4/mmm", "property": "relaxed structure and formation energy", "method": {"name": "r²SCAN", "program": "dft", "known_error": "On alloys and other crystals with few anions or none in our tests, it missed measured formation enthalpies by 0.05 eV per atom and volumes by 1.5% on average. Its competing phases and elements may have used any of our builds. Put on one zero, their energies agreed within 0.13 meV per atom in nine of ten, but about one magnetic run in fifty ended in another state."}, "notes": ["A learned potential took the relaxation's first steps, and DFT finished it. No distortion of lower symmetry was looked for, except any that an order of spins or orbitals brings, so the crystal may be unstable against one.", "The hull is built from a list of measured and predicted phases of these elements, in the same method. Most of those were relaxed by a learned potential and then loosely by DFT, which in a few left the potential's cell as it was.", "In our tests the cohesive energies of 22 transition metals missed by 0.4 eV per atom on average, and a compound carries its elements' errors in proportion.", "The states at the Fermi level are averaged over about 0.1 eV.", "A label such as Ag1 counts that element's sites, in the structure's order.", "The formation energy is relative to fcc Ag, hcp Zn and fcc Al.", "Our list of phases has no other structure of this formula, so none was compared."], "values": {"formation_energy_eV_per_atom": -0.016, "energy_above_hull_meV_per_atom": 44, "cohesive_energy_eV_per_atom": 2.89, "band_gap_eV": 0.0, "states_at_fermi_level_per_eV_per_atom": 0.28, "unenhanced_sommerfeld_coefficient_mJ_per_K2_per_mol_of_atoms": 0.66, "density_g_per_cm3": 9.09, "volume_Å3_per_atom": 16.6, "magnetic_order": "none", "dimensions_of_bonding": 3, "is_polar": false, "nearest_neighbours_Å": {"Ag–Ag": 2.86, "Ag–Al": 2.86, "Ag–Zn": 2.86}, "neighbours": {"Ag1": "8 Ag at 2.86 Å and 4 Zn at 2.86 Å [cuboctahedron]", "Ag2": "8 Ag (4 at 2.86 and 4 at 2.87 Å) and 4 Al at 2.87 Å [cuboctahedron]", "Ag3": "8 Ag (4 at 2.86 and 4 at 2.87 Å) and 4 Al at 2.86 Å [cuboctahedron]", "Ag4": "8 Ag at 2.86 Å, 2 Zn at 2.86 Å and 2 Al at 2.86 Å [cuboctahedron]", "Zn": "12 Ag at 2.86 Å [cuboctahedron]", "Al": "12 Ag (8 at 2.86 and 4 at 2.87 Å) [cuboctahedron]"}, "lowest_mixture_of_other_formulas": [{"formula": "Ag4Al", "space_group": "P2_13", "share_of_atoms": 0.833, "formation_energy_eV_per_atom": -0.062, "structure_is_by_analogy": true}, {"formula": "Ag6Zn7", "space_group": "R-3m", "share_of_atoms": 0.135, "formation_energy_eV_per_atom": -0.052, "structure_is_from": "Alexandria"}, {"formula": "Ag2Zn", "space_group": "P-62m", "share_of_atoms": 0.031, "formation_energy_eV_per_atom": -0.038, "structure_is_from": "Alexandria"}], "energy_above_that_mixture_meV_per_atom": 44}, "structure": {"cell": {"a": 4.049, "c": 12.152}, "sites": [["Ag", "1a", 0, 0, 0], ["Ag", "2e", 0, 0.5, 0.5], ["Ag", "2g", 0, 0, 0.3327], ["Ag", "4i", 0, 0.5, 0.1663], ["Zn", "1c", 0.5, 0.5, 0], ["Al", "2h", 0.5, 0.5, 0.333]], "relaxed_in": "r²SCAN", "before_relaxation": {"source": "a calculated one from the Alexandria database", "space_group": "P4/mmm", "cell": {"a": 4.099, "c": 12.236}, "sites": [["Ag", "1a", 0, 0, 0], ["Ag", "2e", 0, 0.5, 0.5], ["Ag", "2g", 0, 0, 0.334], ["Ag", "4i", 0, 0.5, 0.1671], ["Zn", "1c", 0.5, 0.5, 0], ["Al", "2h", 0.5, 0.5, 0.3319]]}}, "notes_on_the_results": {"notes": ["No lower state came from starting with parallel or opposed spins."]}, "run_times": {"relaxation_and_ground_state": ["The learned potential PET-MAD, first guess at the structure, which DFT may not use (12 atoms): 14 s on 4 vCPUs (AMD EPYC).", "r²SCAN single point, 7 runs (12 atoms): from 10 s (50 k-points, spin-polarised) to 38 s (144 k-points, spin-polarised, light settings) on 4 vCPUs (Intel Xeon), summing to 2.8 min.", "r²SCAN single point, 4 runs (24 atoms, 72 k-points, spin-polarised, light settings): 12 to 17 s each on 16 vCPUs (AMD EPYC), summing to 58 s.", "r²SCAN relaxation (12 atoms, 243 k-points, 5 steps): 12 s on 16 vCPUs (AMD EPYC).", "r²SCAN single point with band energies (12 atoms, 256 k-points, bands at 130 k-points): 13 s on 16 vCPUs (Intel Xeon).", "Together these used 34 vCPU-minutes."]}}